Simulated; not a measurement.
{"formula": "MnIBr4", "space_group": "C2/c", "property": "magnetic ground state among collinear orders", "method": {"name": "r²SCAN+U+rVV10 (U = 1.7 eV on Mn)", "program": "dft", "known_error": "On oxides and halides with a U in our tests, it told rightly whether a magnet has a net moment or is an antiferromagnet in 158 of 184, missed measured ordered moments by 0.3 μB on average, and gave an order to 10 of 11 that really have none. Its competing phases and elements may have used any of our builds. Put on one zero, their energies agreed within 0.13 meV per atom in nine of ten, but about one magnetic run in fifty ended in another state."}, "notes": ["The moments are spins alone, and a site's is that within a sphere whose radius is about 0.4 of its atom's shortest bond.", "A label such as Br1 counts that element's sites, in the structure's order.", "The values with spin–orbit coupling rest on a further run, with no atom moved and the spins started along c. All the others leave it out.", "The polarisation is averaged over about 0.1 eV."], "caution": "Some of these results are doubtful; see the notes after them.", "values": {"magnetic_order": "ferromagnetic", "kind_of_order_is_decided_in_this_method": true, "net_moment_μB_per_formula_unit": 4.0, "magnetisation_T": 0.24, "site_moments_μB": {"Mn": 4.32, "I": -0.19, "Br1": -0.08, "Br2": -0.05}, "spin_polarisation_at_fermi_level_percent": 99, "whole_band_gap_of_the_insulating_spin_eV": 1.56, "with_spin_orbit": {"sizes_of_spin_moments_μB": {"Mn": 4.33, "I": 0.15}, "net_spin_moment_μB_per_formula_unit": 4.11}, "without_it_on_the_same_k_points": {"sizes_of_spin_moments_μB": {"Mn": 4.32, "I": 0.19}, "net_spin_moment_μB_per_formula_unit": 4.0}, "list_of_orders": [{"order": "parallel spins", "energy_meV_per_magnetic_atom": 0}, {"order": "spins opposed in all of the Mn–Mn pairs at 3.71 Å and none at 7.51 Å", "energy_meV_per_magnetic_atom": 10.9}, {"order": "spins opposed in none of the Mn–Mn pairs at 3.71 Å and all at 7.51 Å", "energy_meV_per_magnetic_atom": 21}, {"order": "spins opposed in none of the Mn–Mn pairs at 3.71 Å and 1/4 at 7.51 Å", "energy_meV_per_magnetic_atom": 23}]}, "structure": {"cell": {"a": 8.538, "b": 16.013, "c": 6.732, "beta": 120.87}, "sites": [["Mn", "4e", 0, 0.0488, 0.25], ["I", "4e", 0, 0.6646, 0.25], ["Br", "8f", 0.1829, 0.1842, 0.2299], ["Br", "8f", 0.2103, 0.0535, 0.6929]], "relaxed_in": "r²SCAN+U+rVV10 (U = 1.7 eV on Mn)", "starting_structure": "a calculated one from the Alexandria database"}, "ground_state": {"method": "r²SCAN+U+rVV10", "program": "dft", "energy_above_hull_meV_per_atom": 80}, "notes_on_the_results": {"notes": ["By their coarse meshes of k-points, the list's energies can be several meV off.", "The crystal's relaxation moved far from the starting structure.", "This is the lowest state found from 15 collinear starts. The list's distances and energies, per Mn, are from rougher runs with fewer k-points, on the structure relaxed from parallel spins. With the two compared states relaxed and with the full k-points, the best other state lies 9.6 meV per Mn higher. The list leaves out further states, from +28 up.", "The electrons with a U may settle in several states, and this is the lowest that a search found in this cell.", "It is a half-metal, with its gap in the minority spin.", "The crystal comes out as a metal with its U, which suits insulators: a U favours moments, and an order of charges or orbitals that would open a gap can be missed."]}}